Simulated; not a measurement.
{"formula": "Ag2ZnMnO4", "space_group": "P2/m", "property": "magnetic ground state among collinear orders", "method": {"name": "r²SCAN+U (U = 1.7 eV on Mn)", "program": "dft", "known_error": "On oxides and halides with a U in our tests, it told rightly whether a magnet has a net moment or is an antiferromagnet in 158 of 184, missed measured ordered moments by 0.3 μB on average, and gave an order to 10 of 11 that really have none. Its competing phases and elements may have used one too. Put on one zero, their energies agreed within 0.13 meV per atom in nine of ten, but about one magnetic run in fifty ended in another state."}, "notes": ["The moments are spins alone, and a site's is that within a sphere whose radius is about 0.4 of its atom's shortest bond.", "A label such as O2 counts that element's sites, in the structure's order.", "In our tests on oxides, the gap in r²SCAN with a U missed measured ones by 0.5 eV on average, and was about as often too wide as too narrow."], "caution": "Some of these results are doubtful; see the notes after them.", "values": {"magnetic_order": "antiferromagnetic", "kind_of_order_is_decided_in_this_method": true, "net_moment_μB_per_formula_unit": 0.0, "site_moments_μB": {"Mn": [2.71, -2.71], "O2": [0.06, -0.06]}, "list_of_orders": [{"order": "the ground state's order (spins opposed in none of the Mn–Mn pairs at 2.96 Å, all at 5.28 Å and all at 6.43 Å)", "energy_meV_per_magnetic_atom": -2.7}, {"order": "spins opposed in none of the Mn–Mn pairs at 2.96 Å, half at 5.28 Å and all at 6.43 Å", "energy_meV_per_magnetic_atom": -2.5}, {"order": "spins opposed in none of the Mn–Mn pairs at 2.96 Å, all at 5.28 Å and half at 6.43 Å", "energy_meV_per_magnetic_atom": -2.4}, {"order": "spins opposed in none of the Mn–Mn pairs at 2.96 Å, none at 5.28 Å and all at 6.43 Å", "energy_meV_per_magnetic_atom": -2.4}, {"order": "parallel spins", "energy_meV_per_magnetic_atom": 0}, {"order": "spins opposed in all of the Mn–Mn pairs at 2.96 Å, all at 5.28 Å and none at 6.43 Å", "energy_meV_per_magnetic_atom": 23}]}, "structure": {"cell": {"a": 5.283, "b": 2.961, "c": 6.43, "beta": 106.79}, "sites": [["Ag", "1a", 0, 0, 0], ["Ag", "1e", 0.5, 0.5, 0], ["Zn", "1f", 0, 0.5, 0.5], ["Mn", "1g", 0.5, 0, 0.5], ["O", "2m", 0.136, 0, 0.3385], ["O", "2n", 0.4173, 0.5, 0.6634]], "relaxed_in": "r²SCAN+U (U = 1.7 eV on Mn)", "starting_structure": "a calculated one, made by putting other elements into a structure from the Materials Project or the Crystallography Open Database and relaxing it with the learned potential PET-OMat"}, "ground_state": {"method": "r²SCAN+U", "program": "dft", "energy_above_hull_meV_per_atom": 0}, "notes_on_the_results": {"notes": ["By their coarse meshes of k-points, the list's energies can be several meV off.", "Spins are parallel out to 2.96 Å, and opposed in all of the Mn–Mn pairs at 5.28 Å and in none at 5.92 Å. The spins form alternating (1 0 −1) layers, 4.6 Å apart.", "This is the lowest state found from 14 collinear starts. The list's distances and energies, per Mn, are from rougher runs with fewer k-points, on the structure relaxed from parallel spins. With the full k-points, and relaxed only where that promised a gain, this state lies 2.7 meV per Mn below parallel spins. Relaxing this order promised next to no gain, so its structure is the one to which the parallel start relaxed. The list leaves out further states, from −2.1 up."]}}